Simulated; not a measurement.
{"material": "amorphous Be₀.₅Si₀.₅O₁.₂₉N₀.₁₄ on Si", "family": "amorphous insulators on silicon, germanium and other cubic channels", "design": {"channel": "Si", "host": "Be", "guest": "Si", "share": 0.5, "nitrogen": 0.1}, "what": "one periodic stack of amorphous Be₀.₅Si₀.₅O₁.₂₉N₀.₁₄ and Si(001), with two interfaces", "formula": "Be30N10O91Si118", "method": "A stack is periodic, with two abrupt interfaces on Si(001), and has no native oxide, interlayer, hydrogen or fixed charge. The insulator has just enough extra anions to take the electrons of the faces' cut bonds. The insulator was melted and quenched between the faces by the learned potential PET-MAD, with every mass set to 25 u, under restraints that keep the channel whole, its back bonds free of anions, the anions apart and the film unpolarised. Then r²SCAN relaxed it for up to about eight steps at one k-point, with the channel's inner planes held, and lined up the two sides by the potentials at their atoms. The insulator's edges are medians over 6 cells of the glass alone, which PET-MAD quenched and r²SCAN relaxed. They are from PBE0 with 1/ε∞ of exact exchange, in one snapshot of PET-MAD's zero-point and 300 K vibrations. The channel's edges are HSE06's at r²SCAN's lattice, with the valence edge raised as spin–orbit coupling raises r²SCAN's. The code is our DFT code, but for the channel's lattice and spin–orbit shift and the glass's ε∞, which are VASP's.", "check_against_measurements": {"summary": "This method failed its check, against internal photoemission from one group on 12 channels and photoemission from seven groups on silicon. Between channels, a change in the insulator's conduction edge over the channel's valence edge was 0.68 eV off (root mean square), where 0.5 was allowed and predicting no change gives 0.70. A change of insulator was 0.69 eV off for electrons, against 0.64, and 0.87 for holes, against 0.92. Without silica, both were about twice as far off as predicting no change. Against internal photoemission, the conduction edges of insulators other than silica lay 0.5 eV too low on silicon, on average, and 0.5 eV too high on germanium. Barriers for holes were 0.7 eV too high on average, and Al₂O₃'s and HfO₂'s on silicon 0.9 to 2.3 eV too high. Nine of the alloy channels weren't compared, SiGe among them. The channel's gap, which the barrier for electrons subtracts, is unchecked, as are the density, the permittivity and the bonds.", "properties": {}}, "caveats": ["The potential feels no long-range field, and it sets where the ions near the interface end up, and so the interface's dipole. Melting eight pairs again in r²SCAN moved their mean barriers by up to 0.7 eV, and the standard errors leave that out.", "A stack has a gap if r²SCAN gives it over 0.3 eV at its one k-point. The others are averaged in, and the mean is unsound if they are the majority.", "By our own rule, a cell is partly crystallised if its cations' strongest Bragg peak is over half a perfect crystal's. Glassy ones have 0.15 to 0.4 of it, and some lie between.", "The hybrid's gaps of these glasses can miss those of real films by about 2 eV either way. Silica's is 9.9 eV against a measured 8.9 (Afanas'ev and Stesmans, 2000)."], "against_photoemission": "This very pair wasn't compared. In the check's Si₀.₆Hf₀.₄O₂ on Si, the insulator's conduction edge over the channel's valence edge is 0.28 eV above one group's measured value, and the barrier for holes is 1.22 eV above one group's measured value. In the check's SiO₂ on Si, the insulator's conduction edge over the channel's valence edge is 0.11 eV below the median of 3 series of measurements (whose values span 0.2 eV), and the barrier for holes is 1.13 eV above the median of 5 series of measurements (whose values span 0.5 eV). Nitrogen moves the valence edge, and this design may miss by another amount.", "this_stack": {"electron_barrier_ev": 1.685, "hole_barrier_ev": 5.478, "r2scan_gap_at_one_k_point_ev": 0.977}, "mean_of_all_stacks": {"electron_barrier_ev": 2.54, "hole_barrier_ev": 4.624, "percent_with_a_gap": 90.0}, "partly_crystallised": false, "strongest_bragg_peak_of_the_cations": 0.126, "mean_atom_of_the_channel_faces": {"bonds_to_insulator_anions": 2.0, "bonds_to_insulator_cations": 0.0, "bonds_along_the_face": 0.0, "share_with_under_four_bonds": 0.0}, "largest_force_left_ev_angstrom": 0.094, "quench_ps": 14.4, "structure_from_learned_potential": {"lattice_angstrom": [[10.88, 0.0, 0.0], [0.0, 10.88, 0.0], [0.0, 0.0, 31.465]], "sites_fractional": [["Si", 0.9741, 0.977, 0.4358], ["Si", 0.2663, 0.2867, 0.4266], ["Si", 0.0251, 0.5192, 0.4282], ["Si", 0.2324, 0.7053, 0.4353], ["Si", 0.5092, 0.0264, 0.4423], ["Si", 0.7258, 0.2248, 0.4344], ["Si", 0.4826, 0.4869, 0.4296], ["Si", 0.7614, 0.7765, 0.4363], ["Si", 0.1224, 0.3805, 0.3817], ["Si", 0.3736, 0.1244, 0.3924], ["Si", 0.1212, 0.8625, 0.3944], ["Si", 0.374, 0.6242, 0.3863], ["Si", 0.6266, 0.3723, 0.3901], ["Si", 0.8719, 0.1201, 0.3912], ["Si", 0.6151, 0.8817, 0.3944], ["Si", 0.8723, 0.6328, 0.3918], ["Si", 0.9949, 0.2449, 0.3457], ["Si", 0.2469, 0.9949, 0.3497], ["Si", 0.9984, 0.7511, 0.3464], ["Si", 0.252, 0.5034, 0.3424], ["Si", 0.4987, 0.2476, 0.3468], ["Si", 0.7451, 0.9981, 0.3474], ["Si", 0.5013, 0.7541, 0.3472], ["Si", 0.752, 0.5005, 0.3478], ["Si", 0.125, 0.125, 0.3025], ["Si", 0.375, 0.375, 0.3025], ["Si", 0.125, 0.625, 0.3025], ["Si", 0.375, 0.875, 0.3025], ["Si", 0.625, 0.125, 0.3025], ["Si", 0.875, 0.375, 0.3025], ["Si", 0.625, 0.625, 0.3025], ["Si", 0.875, 0.875, 0.3025], ["Si", 0.0, 0.0, 0.2593], ["Si", 0.25, 0.25, 0.2593], ["Si", 0.0, 0.5, 0.2593], ["Si", 0.25, 0.75, 0.2593], ["Si", 0.5, 0.0, 0.2593], ["Si", 0.75, 0.25, 0.2593], ["Si", 0.5, 0.5, 0.2593], ["Si", 0.75, 0.75, 0.2593], ["Si", 0.125, 0.375, 0.2161], ["Si", 0.375, 0.125, 0.2161], ["Si", 0.125, 0.875, 0.2161], ["Si", 0.375, 0.625, 0.2161], ["Si", 0.625, 0.375, 0.2161], ["Si", 0.875, 0.125, 0.2161], ["Si", 0.625, 0.875, 0.2161], ["Si", 0.875, 0.625, 0.2161], ["Si", 0.0, 0.25, 0.1729], ["Si", 0.25, 0.0, 0.1729], ["Si", 0.0, 0.75, 0.1729], ["Si", 0.25, 0.5, 0.1729], ["Si", 0.5, 0.25, 0.1729], ["Si", 0.75, 0.0, 0.1729], ["Si", 0.5, 0.75, 0.1729], ["Si", 0.75, 0.5, 0.1729], ["Si", 0.125, 0.125, 0.1297], ["Si", 0.375, 0.375, 0.1297], ["Si", 0.125, 0.625, 0.1297], ["Si", 0.375, 0.875, 0.1297], ["Si", 0.625, 0.125, 0.1297], ["Si", 0.875, 0.375, 0.1297], ["Si", 0.625, 0.625, 0.1297], ["Si", 0.875, 0.875, 0.1297], ["Si", 0.0007, 0.9979, 0.0869], ["Si", 0.2503, 0.252, 0.0861], ["Si", 0.0029, 0.4968, 0.0872], ["Si", 0.2562, 0.7501, 0.0844], ["Si", 0.5014, 0.9953, 0.0883], ["Si", 0.7542, 0.2495, 0.0864], ["Si", 0.4941, 0.5058, 0.0857], ["Si", 0.7567, 0.7476, 0.0881], ["Si", 0.131, 0.383, 0.042], ["Si", 0.3764, 0.1184, 0.0464], ["Si", 0.1279, 0.8777, 0.0435], ["Si", 0.3832, 0.633, 0.0365], ["Si", 0.6241, 0.379, 0.0468], ["Si", 0.8835, 0.1251, 0.0428], ["Si", 0.6348, 0.8758, 0.0475], ["Si", 0.8824, 0.6241, 0.0452], ["Si", 0.0266, 0.235, 0.0014], ["Si", 0.231, 0.025, 0.0016], ["Si", 0.0261, 0.7292, 0.0028], ["Si", 0.2374, 0.5211, 0.995], ["Si", 0.5229, 0.2263, 0.0089], ["Si", 0.7337, 0.0196, 0.0039], ["Si", 0.5469, 0.7425, 0.9981], ["Si", 0.7332, 0.5203, 0.0058], ["O", 0.5225, 0.813, 0.7729], ["O", 0.0165, 0.0395, 0.4791], ["O", 0.6379, 0.6248, 0.9883], ["O", 0.6443, 0.6915, 0.5606], ["O", 0.65, 0.6146, 0.7951], ["Si", 0.3445, 0.7117, 0.8549], ["Si", 0.9369, 0.4281, 0.5917], ["O", 0.0121, 0.0219, 0.944], ["Be", 0.701, 0.7829, 0.5293], ["O", 0.6908, 0.3695, 0.6692], ["O", 0.8669, 0.8761, 0.4494], ["O", 0.0056, 0.9128, 0.5521], ["O", 0.8759, 0.4204, 0.8876], ["Si", 0.6234, 0.7154, 0.6094], ["Be", 0.0053, 0.672, 0.7356], ["Si", 0.5453, 0.1611, 0.7639], ["O", 0.764, 0.1429, 0.6695], ["Be", 0.3166, 0.6971, 0.5626], ["O", 0.8469, 0.5406, 0.5975], ["Si", 0.9418, 0.2572, 0.8023], ["O", 0.2795, 0.4555, 0.6739], ["O", 0.5506, 0.1551, 0.5535], ["Si", 0.1926, 0.4951, 0.9033], ["O", 0.5793, 0.292, 0.7406], ["Be", 0.3012, 0.9329, 0.9065], ["O", 0.1965, 0.4225, 0.7958], ["Be", 0.4477, 0.4986, 0.6033], ["O", 0.2564, 0.9747, 0.9533], ["O", 0.1742, 0.0818, 0.7237], ["O", 0.4663, 0.2601, 0.9619], ["O", 0.0553, 0.2179, 0.8315], ["Si", 0.1993, 0.8436, 0.7805], ["Si", 0.4934, 0.9484, 0.6486], ["N", 0.3298, 0.5598, 0.5848], ["O", 0.3795, 0.3821, 0.4414], ["O", 0.5238, 0.5054, 0.709], ["O", 0.9483, 0.1632, 0.7608], ["O", 0.098, 0.5518, 0.7299], ["Be", 0.9316, 0.5616, 0.8885], ["Be", 0.9493, 0.2133, 0.5418], ["O", 0.7552, 0.7306, 0.6377], ["Si", 0.7536, 0.3458, 0.8638], ["O", 0.9643, 0.3976, 0.7836], ["O", 0.414, 0.1078, 0.7492], ["O", 0.815, 0.9357, 0.6951], ["O", 0.3292, 0.2037, 0.5349], ["Be", 0.0901, 0.9949, 0.5171], ["O", 0.06, 0.5526, 0.9078], ["Be", 0.5404, 0.5096, 0.8341], ["Si", 0.4226, 0.2688, 0.8389], ["Be", 0.2816, 0.4646, 0.8338], ["O", 0.6738, 0.8417, 0.8837], ["O", 0.746, 0.5065, 0.5088], ["Be", 0.0611, 0.7824, 0.5673], ["Be", 0.6985, 0.1665, 0.5572], ["O", 0.2902, 0.2024, 0.827], ["O", 0.2187, 0.9548, 0.5203], ["O", 0.6592, 0.0717, 0.7542], ["O", 0.1497, 0.1515, 0.9924], ["Si", 0.2957, 0.3498, 0.6398], ["O", 0.4199, 0.4177, 0.8273], ["O", 0.4786, 0.6546, 0.8408], ["O", 0.9518, 0.7936, 0.9642], ["O", 0.7824, 0.2777, 0.4804], ["O", 0.7032, 0.7307, 0.4827], ["N", 0.0058, 0.1241, 0.6757], ["Be", 0.5067, 0.1714, 0.921], ["N", 0.1994, 0.6943, 0.6705], ["Si", 0.7453, 0.6131, 0.7567], ["O", 0.8095, 0.2626, 0.8258], ["O", 0.54, 0.5981, 0.6287], ["O", 0.1571, 0.6806, 0.5536], ["Si", 0.3054, 0.7945, 0.6883], ["Be", 0.6501, 0.5933, 0.4917], ["O", 0.3523, 0.9126, 0.6602], ["Si", 0.8482, 0.3475, 0.9339], ["O", 0.9082, 0.8865, 0.8887], ["N", 0.1512, 0.5795, 0.4549], ["Si", 0.8417, 0.4065, 0.4972], ["O", 0.6779, 0.2446, 0.6016], ["O", 0.8244, 0.8318, 0.8151], ["O", 0.1326, 0.6306, 0.988], ["O", 0.1884, 0.4239, 0.5303], ["O", 0.2217, 0.987, 0.7958], ["O", 0.8442, 0.6585, 0.8746], ["N", 0.4465, 0.9964, 0.4908], ["O", 0.9093, 0.3579, 0.5436], ["Si", 0.8713, 0.9725, 0.5648], ["N", 0.1759, 0.2932, 0.4697], ["Si", 0.8097, 0.7987, 0.8646], ["Be", 0.4932, 0.5934, 0.6756], ["Be", 0.1796, 0.4462, 0.4801], ["O", 0.0779, 0.4785, 0.5971], ["O", 0.7414, 0.2659, 0.9095], ["Be", 0.1727, 0.2942, 0.8337], ["O", 0.447, 0.7246, 0.6968], ["O", 0.0848, 0.1878, 0.5442], ["O", 0.5545, 0.8465, 0.6191], ["O", 0.8387, 0.1192, 0.5504], ["O", 0.9533, 0.4458, 0.4672], ["N", 0.9154, 0.3099, 0.6266], ["Be", 0.5569, 0.7152, 0.8054], ["Si", 0.7711, 0.2742, 0.643], ["O", 0.533, 0.5519, 0.4715], ["O", 0.3491, 0.8122, 0.8908], ["O", 0.1826, 0.2603, 0.6346], ["N", 0.7615, 0.957, 0.9546], ["Si", 0.1881, 0.5338, 0.5671], ["O", 0.2727, 0.8476, 0.7351], ["Si", 0.6301, 0.4068, 0.7145], ["O", 0.6213, 0.1277, 0.4518], ["O", 0.5726, 0.9269, 0.6956], ["Be", 0.4347, 0.1182, 0.5222], ["O", 0.9627, 0.2816, 0.9563], ["O", 0.0595, 0.7924, 0.7711], ["Si", 0.0649, 0.7666, 0.6574], ["O", 0.2082, 0.3784, 0.8717], ["O", 0.6313, 0.1288, 0.9971], ["Si", 0.8752, 0.0417, 0.6635], ["O", 0.9966, 0.7383, 0.6115], ["O", 0.7606, 0.8941, 0.5486], ["Si", 0.054, 0.1754, 0.7249], ["Be", 0.1927, 0.5558, 0.6895], ["Be", 0.1228, 0.0269, 0.6803], ["O", 0.4355, 0.2648, 0.8909], ["O", 0.7932, 0.4484, 0.9655], ["Si", 0.9095, 0.9183, 0.9383], ["Be", 0.6954, 0.0119, 0.7141], ["Be", 0.0416, 0.2395, 0.6412], ["O", 0.8866, 0.654, 0.765], ["N", 0.4363, 0.3355, 0.6174], ["O", 0.6949, 0.7263, 0.7204], ["O", 0.2107, 0.022, 0.8819], ["O", 0.7473, 0.4785, 0.7363], ["O", 0.3125, 0.7834, 0.4695], ["Si", 0.5225, 0.2115, 0.6021], ["O", 0.2722, 0.5838, 0.8678], ["N", 0.2809, 0.4564, 0.9467], ["Be", 0.3809, 0.3432, 0.9332], ["O", 0.1096, 0.3131, 0.7256], ["O", 0.9524, 0.7288, 0.6908], ["O", 0.5412, 0.8262, 0.9552], ["Be", 0.9231, 0.7764, 0.7896], ["O", 0.3864, 0.8045, 0.5474], ["Be", 0.1375, 0.0273, 0.9239], ["Be", 0.808, 0.7846, 0.6837], ["Be", 0.8669, 0.6665, 0.614], ["Si", 0.558, 0.7989, 0.7251], ["Si", 0.0933, 0.4266, 0.7595], ["Si", 0.3414, 0.8855, 0.5068], ["Si", 0.1996, 0.2582, 0.5207], ["Be", 0.2231, 0.0725, 0.8369], ["O", 0.8764, 0.9877, 0.6165], ["O", 0.5024, 0.09, 0.6333], ["O", 0.1012, 0.9076, 0.6605], ["O", 0.5425, 0.0386, 0.9159], ["O", 0.5322, 0.197, 0.8151], ["O", 0.268, 0.7536, 0.8129], ["Be", 0.2872, 0.0605, 0.7554], ["O", 0.6425, 0.4327, 0.8546], ["Si", 0.627, 0.9191, 0.9253]]}, "structure_after_r2scan": {"lattice_angstrom": [[10.88, 0.0, 0.0], [0.0, 10.88, 0.0], [0.0, 0.0, 31.465]], "sites_fractional": [["Si", 0.9751, 0.9766, 0.4331], ["Si", 0.2651, 0.2878, 0.4248], ["Si", 0.0221, 0.5199, 0.4266], ["Si", 0.2319, 0.7057, 0.4328], ["Si", 0.5074, 0.0262, 0.4398], ["Si", 0.7239, 0.2236, 0.433], ["Si", 0.4809, 0.4874, 0.4278], ["Si", 0.7624, 0.7785, 0.4342], ["Si", 0.12, 0.3802, 0.3811], ["Si", 0.3715, 0.1251, 0.3917], ["Si", 0.1208, 0.8619, 0.3932], ["Si", 0.3733, 0.6238, 0.3851], ["Si", 0.6263, 0.3726, 0.3899], ["Si", 0.8716, 0.121, 0.3906], ["Si", 0.6137, 0.8811, 0.3937], ["Si", 0.8712, 0.6337, 0.3909], ["Si", 0.9944, 0.2448, 0.3449], ["Si", 0.2466, 0.9946, 0.3488], ["Si", 0.9981, 0.7508, 0.3456], ["Si", 0.2505, 0.5025, 0.3417], ["Si", 0.4984, 0.2475, 0.3463], ["Si", 0.7447, 0.9978, 0.3469], ["Si", 0.501, 0.7532, 0.3463], ["Si", 0.7516, 0.4999, 0.3472], ["Si", 0.125, 0.125, 0.3025], ["Si", 0.375, 0.375, 0.3025], ["Si", 0.125, 0.625, 0.3025], ["Si", 0.375, 0.875, 0.3025], ["Si", 0.625, 0.125, 0.3025], ["Si", 0.875, 0.375, 0.3025], ["Si", 0.625, 0.625, 0.3025], ["Si", 0.875, 0.875, 0.3025], ["Si", 0.0, 0.0, 0.2593], ["Si", 0.25, 0.25, 0.2593], ["Si", 0.0, 0.5, 0.2593], ["Si", 0.25, 0.75, 0.2593], ["Si", 0.5, 0.0, 0.2593], ["Si", 0.75, 0.25, 0.2593], ["Si", 0.5, 0.5, 0.2593], ["Si", 0.75, 0.75, 0.2593], ["Si", 0.125, 0.375, 0.2161], ["Si", 0.375, 0.125, 0.2161], ["Si", 0.125, 0.875, 0.2161], ["Si", 0.375, 0.625, 0.2161], ["Si", 0.625, 0.375, 0.2161], ["Si", 0.875, 0.125, 0.2161], ["Si", 0.625, 0.875, 0.2161], ["Si", 0.875, 0.625, 0.2161], ["Si", 0.0, 0.25, 0.1729], ["Si", 0.25, 0.0, 0.1729], ["Si", 0.0, 0.75, 0.1729], ["Si", 0.25, 0.5, 0.1729], ["Si", 0.5, 0.25, 0.1729], ["Si", 0.75, 0.0, 0.1729], ["Si", 0.5, 0.75, 0.1729], ["Si", 0.75, 0.5, 0.1729], ["Si", 0.125, 0.125, 0.1297], ["Si", 0.375, 0.375, 0.1297], ["Si", 0.125, 0.625, 0.1297], ["Si", 0.375, 0.875, 0.1297], ["Si", 0.625, 0.125, 0.1297], ["Si", 0.875, 0.375, 0.1297], ["Si", 0.625, 0.625, 0.1297], ["Si", 0.875, 0.875, 0.1297], ["Si", 0.0008, 0.9978, 0.0864], ["Si", 0.2501, 0.2512, 0.0858], ["Si", 0.0031, 0.4959, 0.0868], ["Si", 0.2566, 0.7492, 0.0838], ["Si", 0.5021, 0.9941, 0.088], ["Si", 0.7554, 0.2484, 0.0859], ["Si", 0.495, 0.5051, 0.0853], ["Si", 0.7564, 0.7478, 0.0876], ["Si", 0.1297, 0.3807, 0.0408], ["Si", 0.3774, 0.1179, 0.0458], ["Si", 0.127, 0.8767, 0.0427], ["Si", 0.3832, 0.6307, 0.0351], ["Si", 0.6254, 0.3786, 0.0461], ["Si", 0.8841, 0.124, 0.041], ["Si", 0.6343, 0.8753, 0.046], ["Si", 0.8826, 0.6236, 0.0445], ["Si", 0.0281, 0.2329, 0.9989], ["Si", 0.2312, 0.0249, 0.0012], ["Si", 0.0256, 0.7274, 0.0014], ["Si", 0.2343, 0.5191, 0.9941], ["Si", 0.525, 0.2251, 0.0084], ["Si", 0.7328, 0.0189, 0.0023], ["Si", 0.5486, 0.7403, 0.9966], ["Si", 0.7339, 0.5199, 0.005], ["O", 0.5185, 0.8093, 0.7709], ["O", 0.0243, 0.0376, 0.4763], ["O", 0.6404, 0.6236, 0.9854], ["O", 0.6446, 0.6936, 0.5586], ["O", 0.659, 0.6257, 0.7937], ["Si", 0.34, 0.7057, 0.853], ["Si", 0.9346, 0.4308, 0.5897], ["O", 0.012, 0.0161, 0.9429], ["Be", 0.6982, 0.7859, 0.5269], ["O", 0.6848, 0.3683, 0.6681], ["O", 0.8676, 0.8776, 0.4484], ["O", 0.0004, 0.9113, 0.5486], ["O", 0.8691, 0.4253, 0.8861], ["Si", 0.6228, 0.7182, 0.6072], ["Be", 0.0017, 0.6734, 0.7305], ["Si", 0.5376, 0.1645, 0.7625], ["O", 0.7599, 0.145, 0.6658], ["Be", 0.3183, 0.6967, 0.5607], ["O", 0.8468, 0.5451, 0.5957], ["Si", 0.9344, 0.2664, 0.8016], ["O", 0.2776, 0.4603, 0.6709], ["O", 0.5493, 0.1573, 0.5508], ["Si", 0.1849, 0.4945, 0.9021], ["O", 0.5747, 0.297, 0.7409], ["Be", 0.3019, 0.9245, 0.9074], ["O", 0.2078, 0.4613, 0.7863], ["Be", 0.447, 0.5007, 0.6013], ["O", 0.2582, 0.9682, 0.9531], ["O", 0.1659, 0.083, 0.7238], ["O", 0.465, 0.2587, 0.9613], ["O", 0.0338, 0.2136, 0.834], ["Si", 0.2011, 0.84, 0.7779], ["Si", 0.4929, 0.9511, 0.6466], ["N", 0.3285, 0.561, 0.5833], ["O", 0.3771, 0.3835, 0.4404], ["O", 0.5216, 0.508, 0.707], ["O", 0.9414, 0.1741, 0.7596], ["O", 0.0846, 0.5523, 0.7223], ["Be", 0.9263, 0.5647, 0.8869], ["Be", 0.9475, 0.2174, 0.5404], ["O", 0.7551, 0.7354, 0.6349], ["Si", 0.746, 0.3519, 0.8633], ["O", 0.9716, 0.4039, 0.7837], ["O", 0.4068, 0.113, 0.7459], ["O", 0.811, 0.9394, 0.6929], ["O", 0.3264, 0.203, 0.5333], ["Be", 0.0902, 0.9825, 0.5136], ["O", 0.0538, 0.5549, 0.9061], ["Be", 0.5175, 0.4999, 0.8387], ["Si", 0.4097, 0.2612, 0.8397], ["Be", 0.2661, 0.462, 0.8301], ["O", 0.6735, 0.8438, 0.8802], ["O", 0.7396, 0.5056, 0.5071], ["Be", 0.0617, 0.7834, 0.564], ["Be", 0.6974, 0.1698, 0.5538], ["O", 0.2755, 0.1936, 0.8289], ["O", 0.2173, 0.9439, 0.5214], ["O", 0.6518, 0.0762, 0.752], ["O", 0.152, 0.1507, 0.9874], ["Si", 0.2943, 0.3517, 0.6381], ["O", 0.4056, 0.4089, 0.8287], ["O", 0.4722, 0.6452, 0.8376], ["O", 0.9511, 0.7874, 0.9616], ["O", 0.7807, 0.2761, 0.4795], ["O", 0.7036, 0.7316, 0.4807], ["N", 0.0009, 0.1281, 0.6748], ["Be", 0.4998, 0.1649, 0.9219], ["N", 0.1974, 0.6994, 0.6672], ["Si", 0.7459, 0.6178, 0.7542], ["O", 0.7981, 0.2793, 0.822], ["O", 0.5397, 0.6008, 0.6268], ["O", 0.157, 0.6811, 0.5509], ["Si", 0.304, 0.7973, 0.6854], ["Be", 0.6471, 0.5953, 0.4894], ["O", 0.3518, 0.9155, 0.6576], ["Si", 0.8475, 0.3471, 0.9325], ["O", 0.9084, 0.8856, 0.887], ["N", 0.1492, 0.5804, 0.4526], ["Si", 0.8371, 0.4074, 0.4953], ["O", 0.6757, 0.2506, 0.5986], ["O", 0.83, 0.8389, 0.8122], ["O", 0.1317, 0.6296, 0.9849], ["O", 0.1916, 0.4274, 0.5279], ["O", 0.225, 0.9823, 0.7941], ["O", 0.8433, 0.6603, 0.8693], ["N", 0.4424, 0.9964, 0.4885], ["O", 0.9049, 0.3614, 0.5421], ["Si", 0.8686, 0.9744, 0.5625], ["N", 0.1747, 0.2946, 0.4681], ["Si", 0.8102, 0.8022, 0.8614], ["Be", 0.4928, 0.5959, 0.6736], ["Be", 0.184, 0.4481, 0.4775], ["O", 0.0763, 0.4794, 0.5946], ["O", 0.7402, 0.2664, 0.9075], ["Be", 0.1555, 0.264, 0.8457], ["O", 0.4452, 0.7266, 0.6939], ["O", 0.0828, 0.1983, 0.5443], ["O", 0.5543, 0.8494, 0.6172], ["O", 0.8376, 0.1214, 0.5485], ["O", 0.9478, 0.4477, 0.4655], ["N", 0.9123, 0.3134, 0.625], ["Be", 0.5551, 0.7108, 0.8038], ["Si", 0.7674, 0.2779, 0.6406], ["O", 0.529, 0.5557, 0.4696], ["O", 0.3497, 0.808, 0.8879], ["O", 0.1808, 0.262, 0.6338], ["N", 0.7605, 0.9544, 0.9525], ["Si", 0.1876, 0.5353, 0.565], ["O", 0.2739, 0.8495, 0.7324], ["Si", 0.6272, 0.4092, 0.7137], ["O", 0.6189, 0.1276, 0.4506], ["O", 0.5699, 0.9285, 0.694], ["Be", 0.4315, 0.1179, 0.5198], ["O", 0.9646, 0.2798, 0.9528], ["O", 0.0615, 0.7933, 0.7676], ["Si", 0.0639, 0.7734, 0.6542], ["O", 0.189, 0.3822, 0.8669], ["O", 0.6321, 0.1291, 0.9932], ["Si", 0.8717, 0.0449, 0.6612], ["O", 0.997, 0.7423, 0.6083], ["O", 0.7553, 0.899, 0.5464], ["Si", 0.0483, 0.181, 0.7242], ["Be", 0.1881, 0.5597, 0.6855], ["Be", 0.1169, 0.0309, 0.6797], ["O", 0.422, 0.2544, 0.8912], ["O", 0.7938, 0.4469, 0.9644], ["Si", 0.9085, 0.9139, 0.9371], ["Be", 0.6912, 0.0119, 0.7133], ["Be", 0.0392, 0.2432, 0.6402], ["O", 0.8871, 0.6598, 0.7607], ["N", 0.4338, 0.3372, 0.6149], ["O", 0.6925, 0.7285, 0.717], ["O", 0.2095, 0.0115, 0.8817], ["O", 0.7453, 0.4822, 0.7342], ["O", 0.3133, 0.782, 0.4674], ["Si", 0.5204, 0.214, 0.5993], ["O", 0.2657, 0.581, 0.8664], ["N", 0.2734, 0.4504, 0.9445], ["Be", 0.3743, 0.3381, 0.934], ["O", 0.1092, 0.3161, 0.7245], ["O", 0.95, 0.7356, 0.687], ["O", 0.5419, 0.8203, 0.9522], ["Be", 0.9259, 0.7788, 0.7868], ["O", 0.3919, 0.8008, 0.5452], ["Be", 0.1388, 0.019, 0.9248], ["Be", 0.8055, 0.7888, 0.6809], ["Be", 0.8672, 0.6713, 0.6117], ["Si", 0.5553, 0.7989, 0.7231], ["Si", 0.0952, 0.4357, 0.7564], ["Si", 0.3426, 0.8822, 0.505], ["Si", 0.1976, 0.2608, 0.519], ["Be", 0.2293, 0.0546, 0.8369], ["O", 0.8777, 0.9891, 0.6144], ["O", 0.5029, 0.092, 0.6307], ["O", 0.1005, 0.9143, 0.6574], ["O", 0.5391, 0.0341, 0.9139], ["O", 0.5176, 0.1925, 0.814], ["O", 0.2677, 0.7491, 0.8102], ["Be", 0.2821, 0.0612, 0.7537], ["O", 0.6295, 0.4334, 0.8552], ["Si", 0.6268, 0.9159, 0.9234]]}, "definitions": "The barrier for holes is the channel's valence edge less the insulator's, and that for electrons is the insulator's conduction edge less the channel's. By our own rule, the glass's valence edge passes over one filled level for every 20 anions, which in oxides usually puts it 0.2 to 0.7 eV under the highest, and with nitrogen can put it further. Its conduction edge passes over up to as many empty levels that are spread over fewer than ten atoms.", "run_times": ["r²SCAN and HSE06 on the channel's crystal in our DFT code (8 atoms): 26 s on 16 vCPUs (Intel Xeon).", "melt, quench and vibrations of the glass with PET-MAD, 6 runs (131 atoms): 1,897 to 3,023 s each on 4 vCPUs (AMD EPYC, Intel Xeon).", "r²SCAN relaxation of the glass in our DFT code, 6 runs (131 atoms): 101 to 487 s each on 16 vCPUs (AMD EPYC, Intel Xeon).", "levels of the glass in our DFT code, once with HSE06 and twice with dielectric-dependent PBE0, 6 runs (131 atoms): 268 to 465 s each on 16 vCPUs (AMD EPYC, Intel Xeon).", "melt and quench of the insulator on the channel with PET-MAD, 10 runs (249 atoms): 627 to 3,431 s each on 16 vCPUs (AMD EPYC, Intel Xeon).", "r²SCAN relaxation of the stack in our DFT code, 10 runs (249 atoms): 78 to 271 s each on 16 vCPUs (AMD EPYC, Intel Xeon)."]}